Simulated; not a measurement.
{"formula": "Dy2CBrCl", "space_group": "P3m1", "property": "relaxed structure and formation energy", "method": {"name": "r²SCAN+rVV10", "program": "our DFT code", "known_error": "On layered crystals in our tests, it missed measured formation enthalpies by 0.08 eV per atom and volumes by 1.9% on average. Its competing phases and elements may have used any of our builds. Put on one zero, their energies agreed within 0.13 meV per atom in nine of ten, but about one magnetic run in fifty ended in another state."}, "notes": ["A learned potential took the relaxation's first steps, and DFT finished it. No distortion of lower symmetry was looked for, except any that an order of spins or orbitals brings, so the crystal may be unstable against one.", "The hull is built from a list of measured and predicted phases of these elements, in the same method. Most of those were relaxed by a learned potential and then loosely by DFT, which in a few left the potential's cell as it was.", "A label such as Dy1 counts that element's sites, in the structure's order.", "Our list of phases has no other structure of this formula, so none was compared.", "Dy is calculated as trivalent, with its 4f electrons held in the core, so their moment and levels are left out. Its PAW file is pslibrary's, regenerated with an added f projector that was set by agreement with VASP."], "caution": "Some of these results are doubtful; see the notes after them.", "structure": {"cell": {"a": 3.712, "c": 9.435}, "sites": [["Dy", "1a", 0, 0, 0], ["Dy", "1b", "1/3", "2/3", 0.2831], ["C", "1c", "2/3", "1/3", 0.1419], ["Br", "1a", 0, 0, 0.4873], ["Cl", "1b", "1/3", "2/3", 0.8176]], "relaxed_in": "r²SCAN+rVV10", "before_relaxation": {"source": "a calculated one from the Open Quantum Materials Database", "space_group": "P3m1", "cell": {"a": 3.737, "c": 10.106}, "sites": [["Dy", "1a", 0, 0, 0], ["Dy", "1b", "1/3", "2/3", 0.266], ["C", "1c", "2/3", "1/3", 0.1333], ["Br", "1a", 0, 0, 0.4584], ["Cl", "1b", "1/3", "2/3", 0.8282]]}}, "values": {"formation_energy_eV_per_atom": -1.725, "energy_above_hull_meV_per_atom": 2, "band_gap_eV": 1.05, "gap_is_direct": false, "least_direct_gap_eV": 1.08, "density_g_per_cm3": 6.67, "volume_Å3_per_atom": 22.52, "magnetic_order_without_4f_moments": "none", "dimensions_of_bonding": 2, "is_polar": true, "nearest_neighbours_Å": {"Dy–C": 2.52, "Dy–Cl": 2.75, "Dy–Br": 2.88}, "neighbours": {"Dy1": "3 C at 2.53 Å and 3 Cl at 2.75 Å [DyC₃Cl₃ octahedron, angles 85 to 95°]", "Dy2": "3 C at 2.52 Å and 3 Br at 2.88 Å [DyC₃Br₃ octahedron, angles 80 to 95°]", "C": "6 Dy (3 at 2.52 and 3 at 2.53 Å)", "Br": "3 Dy at 2.88 Å", "Cl": "3 Dy at 2.75 Å"}, "shortest_distances_of_other_pairs_Å": {"Dy–Dy": 3.42}, "lowest_mixture_of_other_formulas": [{"formula": "Dy2CBr2", "space_group": "P-3m1", "share_of_atoms": 0.5, "formation_energy_eV_per_atom": -1.568, "structure_is_from": "OQMD"}, {"formula": "Dy2CCl2", "space_group": "R-3m", "share_of_atoms": 0.5, "formation_energy_eV_per_atom": -1.884, "structure_is_by_analogy": true}], "energy_above_that_mixture_meV_per_atom": 2}, "notes_on_the_results": {"notes": ["Through its 3 C and 3 Cl, Dy1 shares edges with 9 Dy, and corners with 3 Dy (Dy–C–Dy 180°). Through its 3 C and 3 Br, Dy2 shares edges with 9 Dy, and corners with 3 Dy (Dy–C–Dy 180°).", "The strongest bonds, judged by their lengths, form layers, and the shortest contact between those is Br–Cl at 3.78 Å.", "The formation energy is relative to hcp Dy (taken without spin, though weak 5d moments would lower that metal by about 20 meV per atom in r²SCAN with 4f frozen), graphite, solid Br₂ and Cl₂ molecules.", "Holding 4f in the core leaves false steps in formation energy from one lanthanide to the next. The energy above the hull mostly cancels these steps. A frozen 4f shell overstates the lanthanides' contraction. In our r²SCAN tests against measured cells, insulators' volumes were typically 2% too large with Pr or Nd and 1 to 2% too small with Dy to Tm, against 0.5% too large with Y, La or Lu. Dy is really divalent in salts such as its diiodide, but is held trivalent here. So this crystal may really lie above a mixture that holds Dy²⁺.", "No moments survive from a start with parallel spins.", "The band gap is indirect, from L to M. The least direct gap lies at M.", "At its size, the gap in r²SCAN+rVV10 is typically 20 to 40% too narrow, by our tests, and can be under half the real one."]}, "run_times": {"relaxation_and_ground_state": ["The learned potential PET-OMat, first guess at the structure, which DFT may not use (5 atoms): 9 s on 4 vCPUs (AMD EPYC).", "Our DFT code, r²SCAN+rVV10 single point (5 atoms, 72 k-points, spin-polarised): 10 s on 4 vCPUs (Intel Xeon).", "Our DFT code, r²SCAN+rVV10 relaxation, 3 runs (5 atoms): from 6 s (72 k-points, 2 steps) to 18 s (400 k-points, 5 steps) on 4 vCPUs (Intel Xeon), summing to 39 s.", "Our DFT code, r²SCAN+rVV10 single point with band energies, 3 runs (5 atoms, 72 k-points): from 7 s (bands at 15 k-points) to 14 s (bands at 49 k-points) on 4 vCPUs (Intel Xeon), summing to 30 s.", "Together these used 5.9 vCPU-minutes."]}}